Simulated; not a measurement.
{"formula": "Ca3Ga2Si2", "space_group": "C2/m", "property": "relaxed structure and formation energy", "method": {"name": "r²SCAN", "program": "dft", "known_error": "On alloys and other crystals with few anions or none in our tests, it missed measured formation enthalpies by 0.05 eV per atom and volumes by 1.5% on average. Its competing phases and elements may have used any of our builds. Put on one zero, their energies agreed within 0.13 meV per atom in nine of ten, but about one magnetic run in fifty ended in another state."}, "notes": ["A learned potential took the relaxation's first steps, and DFT finished it. No distortion of lower symmetry was looked for, except any that an order of spins or orbitals brings, so the crystal may be unstable against one.", "The hull is built from a list of measured and predicted phases of these elements, in the same method. Most of those were relaxed by a learned potential and then loosely by DFT, which in a few left the potential's cell as it was.", "The states at the Fermi level are averaged over about 0.1 eV.", "A label such as Ca1 counts that element's sites, in the structure's order.", "The formation energy is relative to fcc Ca, α-Ga and diamond Si."], "values": {"formation_energy_eV_per_atom": -0.548, "energy_above_hull_meV_per_atom": 60, "cohesive_energy_eV_per_atom": 3.59, "band_gap_eV": 0.0, "states_at_fermi_level_per_eV_per_atom": 0.34, "unenhanced_sommerfeld_coefficient_mJ_per_K2_per_mol_of_atoms": 0.81, "density_g_per_cm3": 3.17, "volume_Å3_per_atom": 23.65, "magnetic_order": "none", "dimensions_of_bonding": 3, "is_polar": false, "nearest_neighbours_Å": {"Ga–Si": 2.44, "Ca–Si": 3.01, "Ca–Ga": 3.06}, "neighbours": {"Ca1": "6 Ga (2 at 3.19 and 4 at 3.21 Å) and 4 Si at 3.42 Å", "Ca2": "5 Si (2 at 3.01, 2 at 3.16 and 1 at 3.18 Å), 3 Ga (1 at 3.06 and 2 at 3.14 Å) and 3 Ca (1 at 3.63 and 2 at 3.68 Å)", "Ga": "1 Si at 2.44 Å, 2 Ga at 2.52 Å and 6 Ca at 3.06 to 3.21 Å", "Si": "1 Ga at 2.44 Å, 1 Si at 2.48 Å (Ga–Si–Si 109°) and 7 Ca at 3.01 to 3.42 Å"}, "lowest_mixture_of_other_formulas": [{"formula": "CaSi", "space_group": "Cmcm", "share_of_atoms": 0.571, "formation_energy_eV_per_atom": -0.609, "structure_is_from": "the Materials Project"}, {"formula": "CaGa2", "space_group": "P6_3/mmc", "share_of_atoms": 0.429, "formation_energy_eV_per_atom": -0.601, "structure_is_from": "the Materials Project"}], "energy_above_that_mixture_meV_per_atom": 58}, "structure": {"cell": {"a": 10.944, "b": 4.333, "c": 7.723, "beta": 115.31}, "sites": [["Ca", "2a", 0, 0, 0], ["Ca", "4i", 0.1827, 0, 0.6315], ["Ga", "4i", 0.3093, 0, 0.069], ["Si", "4i", 0.4766, 0, 0.6438]], "relaxed_in": "r²SCAN", "before_relaxation": {"source": "a calculated one from the Alexandria database", "space_group": "C2/m", "cell": {"a": 10.966, "b": 4.377, "c": 7.697, "beta": 114.93}, "sites": [["Ca", "2a", 0, 0, 0], ["Ca", "4i", 0.1816, 0, 0.6292], ["Ga", "4i", 0.3104, 0, 0.0698], ["Si", "4i", 0.4747, 0, 0.6435]]}}, "notes_on_the_results": {"notes": ["The crystal lies 60 meV per atom above another structure of this formula, one built by analogy in space group Immm. That structure has a formation energy of −0.607 eV per atom and 23.5 Å³ per atom, and is listed with 7 atoms in its primitive cell. On its own mesh of k-points, that structure's gap is zero in r²SCAN.", "No moments survive from a start with parallel spins."]}, "run_times": {"relaxation_and_ground_state": ["The learned potential PET-MAD, first guess at the structure, which DFT may not use (7 atoms): 15 s on 4 vCPUs (AMD EPYC).", "r²SCAN single point, 4 runs (7 atoms): from 12 s (192 k-points, light settings) to 29 s (525 k-points) on 4 vCPUs (Intel Xeon), summing to 76 s.", "r²SCAN relaxation (7 atoms, 240 k-points, 7 steps): 10 s on 16 vCPUs (AMD EPYC).", "r²SCAN single point with band energies (7 atoms, 288 k-points, bands at 386 k-points): 7 s on 16 vCPUs (AMD EPYC).", "Together these used 11 vCPU-minutes."]}}